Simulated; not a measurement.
{"series": "Wet etching by H₂O₂, as an oxidant, with 3 further water molecules: Ge–H, with H or SiH₃ on the centre", "what_changes": "the number of SiH₃ groups on the centre", "about": "These values are gathered from the members' own records, and the series may have further members that aren't given here. A pair of members is compared in the methods that have both. The methods disagree on it if two put it in opposite orders, each by more than any stated margin, and it's otherwise too close to tell if one is within that margin. Signs are counted likewise. A percentage is null where the mean size is within the margin. Agreement between methods doesn't show that they're right.", "quantities": [{"quantity": "the free-energy barrier at 25 °C, in kJ/mol, as the largest rise from the separate reactants, their complex or an intermediate", "methods_and_checks": ["Each cluster is a free molecule, whose name gives the bond that breaks after a dash, or as atoms 1 and 2 of its SMILES, and one step's rate isn't a film's etch rate. The functionals' values are def2-TZVPD single points by PySCF 2.15.1, in SMD water unless another continuum is named, on B3LYP-D4's structures, which a learned potential proposed, and with B3LYP-D4's vibrations. Any CCSD(T) is Psi4 1.11's DLPNO, with MP2's correction to the basis limit and ωB97M-V's solvation. The separate reactants are the cluster alone, and the etchant with its waters, each at 1 mol/L but for water, which is pure. Every method's barrier is along the path whose top is the lowest found by ωB97M-V, though it may start from a minimum beside that path, and every method's highest free energy is on that same path, which needn't be the lowest by the other methods. These calculations missed their check against measurements. ωB97M-V's barriers are 13 kJ/mol (17%) off on average for molecules in water, and order 49 of 53 clearly different pairs rightly, but its differences are about as far off as the measured ones are large. Against films' etch rates it's 27 kJ/mol (30%) off for Si, Ge and their compounds, and 44 (54%) too low for metals' oxides. It orders only 24 of 35 clear pairs of films rightly, and wrongly makes nitride faster than silica in dilute HF, and Ge slower than Si in H₂O₂.", "In our oxidations by peroxides, ωB97M-V is on average 14 kJ/mol (about 12% of the barrier) above CCSD(T) at 100 highest saddles whose O–O is over 1.7 Å, by up to 49, but on average level with it at 292 shorter ones. So a barrier with a long O–O is probably too high, and its choice between two mechanisms with unlike O–O lengths is unreliable.", "The products' complex is the lowest oxidised form that was found, which may lie further steps beyond the last saddle."], "members": [{"member": "GeH₃–H", "note": "Oxidation in one step. Its record lists a doubt.", "ωB97M-V": 170.2, "PBE0-D3(BJ)": 132.0, "r²SCAN-D4": 92.2, "LC-ωPBE-D3(BJ)": 194.5, "CCSD(T)": 139.3, "ωB97M-V in C-PCM": 176.2}, {"member": "GeH₂(SiH₃)–H", "note": "Oxidation in one step. Its record lists a doubt.", "ωB97M-V": 168.8, "PBE0-D3(BJ)": 131.5, "r²SCAN-D4": 92.1, "LC-ωPBE-D3(BJ)": 191.9, "CCSD(T)": 139.7, "ωB97M-V in C-PCM": 175.1}, {"member": "GeH(SiH₃)₂–H", "note": "Oxidation in one step. Its record lists a doubt.", "ωB97M-V": 163.7, "PBE0-D3(BJ)": 126.6, "r²SCAN-D4": 87.8, "LC-ωPBE-D3(BJ)": 185.9, "ωB97M-V in C-PCM": 169.5}, {"member": "Ge(SiH₃)₃–H", "note": "Oxidation in one step. Its record lists a doubt.", "ωB97M-V": 161.7, "PBE0-D3(BJ)": 125.0, "r²SCAN-D4": 86.3, "LC-ωPBE-D3(BJ)": 183.8, "ωB97M-V in C-PCM": 166.6}], "agreement": {"margin": 4.0, "all methods": {"on_each_member's_sign": {"agree": 4, "disagree": 0}, "on_each_pair's_order": {"agree": 4, "disagree": 0, "too_close_to_tell": 2}}, "PBE0-D3(BJ) against ωB97M-V": {"on_each_member's_sign": {"agree": 4, "disagree": 0}, "on_each_pair's_order": {"agree": 4, "disagree": 0, "too_close_to_tell": 2}, "mean_difference": -37.3, "mean_absolute_difference_as_percent_of_the_mean_size": 22.5, "mean_absolute_difference_in_changes_between_members_as_percent_of_their_mean_size": 15.4}, "r²SCAN-D4 against ωB97M-V": {"on_each_member's_sign": {"agree": 4, "disagree": 0}, "on_each_pair's_order": {"agree": 4, "disagree": 0, "too_close_to_tell": 2}, "mean_difference": -76.5, "mean_absolute_difference_as_percent_of_the_mean_size": 46.1, "mean_absolute_difference_in_changes_between_members_as_percent_of_their_mean_size": 28.1}, "LC-ωPBE-D3(BJ) against ωB97M-V": {"on_each_member's_sign": {"agree": 4, "disagree": 0}, "on_each_pair's_order": {"agree": 4, "disagree": 0, "too_close_to_tell": 2}, "mean_difference": 22.9, "mean_absolute_difference_as_percent_of_the_mean_size": 13.8, "mean_absolute_difference_in_changes_between_members_as_percent_of_their_mean_size": 24.5}, "ωB97M-V in C-PCM against ωB97M-V": {"on_each_member's_sign": {"agree": 4, "disagree": 0}, "on_each_pair's_order": {"agree": 4, "disagree": 0, "too_close_to_tell": 2}, "mean_difference": 5.75, "mean_absolute_difference_as_percent_of_the_mean_size": 3.5, "mean_absolute_difference_in_changes_between_members_as_percent_of_their_mean_size": 14.4}, "CCSD(T) against ωB97M-V": {"on_each_member's_sign": {"agree": 2, "disagree": 0}, "on_each_pair's_order": {"agree": 0, "disagree": 0, "too_close_to_tell": 1}, "mean_difference": -30.0, "mean_absolute_difference_as_percent_of_the_mean_size": 17.7, "mean_absolute_difference_in_changes_between_members_as_percent_of_their_mean_size": null}}}, {"quantity": "the path's highest free energy above the separate reactants at 25 °C, in kJ/mol", "methods_and_checks": ["Each cluster is a free molecule, whose name gives the bond that breaks after a dash, or as atoms 1 and 2 of its SMILES, and one step's rate isn't a film's etch rate. The functionals' values are def2-TZVPD single points by PySCF 2.15.1, in SMD water unless another continuum is named, on B3LYP-D4's structures, which a learned potential proposed, and with B3LYP-D4's vibrations. Any CCSD(T) is Psi4 1.11's DLPNO, with MP2's correction to the basis limit and ωB97M-V's solvation. The separate reactants are the cluster alone, and the etchant with its waters, each at 1 mol/L but for water, which is pure. Every method's barrier is along the path whose top is the lowest found by ωB97M-V, though it may start from a minimum beside that path, and every method's highest free energy is on that same path, which needn't be the lowest by the other methods. These calculations missed their check against measurements. ωB97M-V's barriers are 13 kJ/mol (17%) off on average for molecules in water, and order 49 of 53 clearly different pairs rightly, but its differences are about as far off as the measured ones are large. Against films' etch rates it's 27 kJ/mol (30%) off for Si, Ge and their compounds, and 44 (54%) too low for metals' oxides. It orders only 24 of 35 clear pairs of films rightly, and wrongly makes nitride faster than silica in dilute HF, and Ge slower than Si in H₂O₂.", "In our oxidations by peroxides, ωB97M-V is on average 14 kJ/mol (about 12% of the barrier) above CCSD(T) at 100 highest saddles whose O–O is over 1.7 Å, by up to 49, but on average level with it at 292 shorter ones. So a barrier with a long O–O is probably too high, and its choice between two mechanisms with unlike O–O lengths is unreliable.", "The products' complex is the lowest oxidised form that was found, which may lie further steps beyond the last saddle."], "members": [{"member": "GeH₃–H", "ωB97M-V": 170.2, "PBE0-D3(BJ)": 132.0, "r²SCAN-D4": 92.2, "LC-ωPBE-D3(BJ)": 194.5, "CCSD(T)": 139.3, "ωB97M-V in C-PCM": 176.2}, {"member": "GeH₂(SiH₃)–H", "ωB97M-V": 168.8, "PBE0-D3(BJ)": 131.5, "r²SCAN-D4": 92.1, "LC-ωPBE-D3(BJ)": 191.9, "CCSD(T)": 139.7, "ωB97M-V in C-PCM": 175.1}, {"member": "GeH(SiH₃)₂–H", "ωB97M-V": 163.7, "PBE0-D3(BJ)": 126.6, "r²SCAN-D4": 87.8, "LC-ωPBE-D3(BJ)": 185.9, "ωB97M-V in C-PCM": 169.5}, {"member": "Ge(SiH₃)₃–H", "ωB97M-V": 161.7, "PBE0-D3(BJ)": 125.0, "r²SCAN-D4": 86.3, "LC-ωPBE-D3(BJ)": 183.8, "ωB97M-V in C-PCM": 166.6}], "agreement": {"margin": 4.0, "all methods": {"on_each_member's_sign": {"agree": 4, "disagree": 0}, "on_each_pair's_order": {"agree": 4, "disagree": 0, "too_close_to_tell": 2}}, "PBE0-D3(BJ) against ωB97M-V": {"on_each_member's_sign": {"agree": 4, "disagree": 0}, "on_each_pair's_order": {"agree": 4, "disagree": 0, "too_close_to_tell": 2}, "mean_difference": -37.3, "mean_absolute_difference_as_percent_of_the_mean_size": 22.5, "mean_absolute_difference_in_changes_between_members_as_percent_of_their_mean_size": 15.4}, "r²SCAN-D4 against ωB97M-V": {"on_each_member's_sign": {"agree": 4, "disagree": 0}, "on_each_pair's_order": {"agree": 4, "disagree": 0, "too_close_to_tell": 2}, "mean_difference": -76.5, "mean_absolute_difference_as_percent_of_the_mean_size": 46.1, "mean_absolute_difference_in_changes_between_members_as_percent_of_their_mean_size": 28.1}, "LC-ωPBE-D3(BJ) against ωB97M-V": {"on_each_member's_sign": {"agree": 4, "disagree": 0}, "on_each_pair's_order": {"agree": 4, "disagree": 0, "too_close_to_tell": 2}, "mean_difference": 22.9, "mean_absolute_difference_as_percent_of_the_mean_size": 13.8, "mean_absolute_difference_in_changes_between_members_as_percent_of_their_mean_size": 24.5}, "ωB97M-V in C-PCM against ωB97M-V": {"on_each_member's_sign": {"agree": 4, "disagree": 0}, "on_each_pair's_order": {"agree": 4, "disagree": 0, "too_close_to_tell": 2}, "mean_difference": 5.75, "mean_absolute_difference_as_percent_of_the_mean_size": 3.5, "mean_absolute_difference_in_changes_between_members_as_percent_of_their_mean_size": 14.4}, "CCSD(T) against ωB97M-V": {"on_each_member's_sign": {"agree": 2, "disagree": 0}, "on_each_pair's_order": {"agree": 0, "disagree": 0, "too_close_to_tell": 1}, "mean_difference": -30.0, "mean_absolute_difference_as_percent_of_the_mean_size": 17.7, "mean_absolute_difference_in_changes_between_members_as_percent_of_their_mean_size": null}}}, {"quantity": "the free energy of the whole reaction with the neutral reagent, between separate molecules with no explicit water at 25 °C, in kJ/mol", "methods_and_checks": ["Each cluster is a free molecule, whose name gives the bond that breaks after a dash, or as atoms 1 and 2 of its SMILES, and one step's rate isn't a film's etch rate. The functionals' values are def2-TZVPD single points by PySCF 2.15.1, in SMD water unless another continuum is named, on B3LYP-D4's structures, which a learned potential proposed, and with B3LYP-D4's vibrations. Any CCSD(T) is Psi4 1.11's DLPNO, with MP2's correction to the basis limit and ωB97M-V's solvation. The separate reactants are the cluster alone, and the etchant with its waters, each at 1 mol/L but for water, which is pure.", "Against eight measured equilibria, ωB97M-V's net reactions are 28 kJ/mol (109%) too favourable for the four in which HF replaces a borate's OH, and 6 (47%) off on average for the rest."], "members": [{"member": "GeH₃–H", "ωB97M-V": -356.0, "PBE0-D3(BJ)": -351.0, "r²SCAN-D4": -351.1, "LC-ωPBE-D3(BJ)": -356.7, "CCSD(T)": -365.7, "ωB97M-V in C-PCM": -348.2}, {"member": "GeH₂(SiH₃)–H", "ωB97M-V": -351.4, "PBE0-D3(BJ)": -346.1, "r²SCAN-D4": -346.3, "LC-ωPBE-D3(BJ)": -351.9, "CCSD(T)": -360.5, "ωB97M-V in C-PCM": -344.6}, {"member": "GeH(SiH₃)₂–H", "ωB97M-V": -346.0, "PBE0-D3(BJ)": -341.7, "r²SCAN-D4": -342.6, "LC-ωPBE-D3(BJ)": -346.3, "CCSD(T)": -354.8, "ωB97M-V in C-PCM": -339.3}, {"member": "Ge(SiH₃)₃–H", "ωB97M-V": -340.3, "PBE0-D3(BJ)": -335.9, "r²SCAN-D4": -337.1, "LC-ωPBE-D3(BJ)": -340.2, "CCSD(T)": -348.8, "ωB97M-V in C-PCM": -334.3}], "agreement": {"margin": 4.0, "all methods": {"on_each_member's_sign": {"agree": 4, "disagree": 0}, "on_each_pair's_order": {"agree": 4, "disagree": 0, "too_close_to_tell": 2}}, "PBE0-D3(BJ) against ωB97M-V": {"on_each_member's_sign": {"agree": 4, "disagree": 0}, "on_each_pair's_order": {"agree": 6, "disagree": 0}, "mean_difference": 4.75, "mean_absolute_difference_as_percent_of_the_mean_size": 1.4, "mean_absolute_difference_in_changes_between_members_as_percent_of_their_mean_size": 6.9}, "r²SCAN-D4 against ωB97M-V": {"on_each_member's_sign": {"agree": 4, "disagree": 0}, "on_each_pair's_order": {"agree": 5, "disagree": 0, "too_close_to_tell": 1}, "mean_difference": 4.15, "mean_absolute_difference_as_percent_of_the_mean_size": 1.2, "mean_absolute_difference_in_changes_between_members_as_percent_of_their_mean_size": 13.7}, "LC-ωPBE-D3(BJ) against ωB97M-V": {"on_each_member's_sign": {"agree": 4, "disagree": 0}, "on_each_pair's_order": {"agree": 6, "disagree": 0}, "mean_difference": -0.35, "mean_absolute_difference_as_percent_of_the_mean_size": 0.1, "mean_absolute_difference_in_changes_between_members_as_percent_of_their_mean_size": 5.0}, "CCSD(T) against ωB97M-V": {"on_each_member's_sign": {"agree": 4, "disagree": 0}, "on_each_pair's_order": {"agree": 6, "disagree": 0}, "mean_difference": -9.03, "mean_absolute_difference_as_percent_of_the_mean_size": 2.6, "mean_absolute_difference_in_changes_between_members_as_percent_of_their_mean_size": 7.4}, "ωB97M-V in C-PCM against ωB97M-V": {"on_each_member's_sign": {"agree": 4, "disagree": 0}, "on_each_pair's_order": {"agree": 5, "disagree": 0, "too_close_to_tell": 1}, "mean_difference": 6.82, "mean_absolute_difference_as_percent_of_the_mean_size": 2.0, "mean_absolute_difference_in_changes_between_members_as_percent_of_their_mean_size": 10.5}}}]}